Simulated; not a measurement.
{"formula": "Sr4BiPO", "space_group": "I4mm", "property": "lattice thermal conductivity", "of": {"temperature_K": 300}, "method": {"name": "the phonons' Boltzmann equation with three-phonon, four-phonon and isotope scattering, and wave-like tunnelling between branches, on forces from r²SCAN+rVV10", "program": "The DFT code, phono3py 4.13 and FourPhonon 1.3, with our own scripts for the force constants", "known_error": "In our test of r²SCAN near 300 K on 7 crystals with such strongly damped phonons, it was typically a factor of 1.4 from the measured value, and mostly too low."}, "notes": ["Bi and P are ordered here on sites with like surroundings, over which a real sample may mix them at random. The conductivity is the ordered model's. Scattering by disorder is left out, so the disordered alloy's may be several times lower, above all where it mixes unlike masses.", "The conductivity is a mean over directions, for the perfect lattice as it is at 0 K, whether or not that survives to this temperature.", "The force constants were fitted to the forces in 148 randomly displaced supercells, with Born charges found by perturbation theory with r²SCAN.", "The strongest bonds set the cubic forces' share, which says little of a loosely held atom.", "The carriers' medians are weighted by the heat that each mode carries, and that of the free path needn't be the product of the other two. These medians follow whichever modes still carry the heat, so more scattering can raise them.", "Branches are counted from the lowest at each wavevector.", "The phonons' mesh has 2,250 wavevectors, and a listed mode's share of the heat is that of all its equivalent wavevectors together. The modes nearest Γ also stand for the longer waves that the mesh misses, so their shares, and those of the lowest frequencies, depend on the mesh. The four-phonon rates are sampled at random, so the lifetime and share of a mode that is scattered mostly that way can be far off.", "Tunnelling between branches is in the conductivity, and is left out of the shares of the heat and of the medians.", "An element's sites are numbered in the order in which the structure lists them.", "Wavevectors q are in the reciprocal axes of the conventional cell.", "The vibrations are calculated without spin–orbit coupling, which can shift them with such heavy atoms.", "The remaining notes are on the crystal's structure and ground state.", "Without spin–orbit coupling, the gap in r²SCAN+rVV10 of a compound of Pb, Bi or Po can be far wider than the real one, as it is in PbTe and Bi₂Te₃.", "With spin–orbit coupling a gap in r²SCAN+rVV10 is usually too narrow, so it needn't be nearer the real one than the gap without."], "caution": "Some of these results are doubtful; see the notes after them.", "values": {"conductivity_W_per_m_K": 1.5, "conductivity_by_axis_W_per_m_K": {"a": 1.7, "b": 1.7, "c": 1.3}, "isotopically_pure_conductivity_W_per_m_K": 1.5, "conductivity_in_100_nm_grains_W_per_m_K": 1.1, "conductivity_by_axis_within_one_100_nm_grain_W_per_m_K": {"a": 1.3, "b": 1.3, "c": 0.79}, "frequency_below_which_heat_is_carried_in_100_nm_grains_cm-1": {"50%": 63, "90%": 312}, "percent_of_heat_by_the_lowest_three_branches_in_100_nm_grains": 48, "lattice_thermal_diffusivity_mm2_per_s": 1.1, "isochoric_heat_capacity_MJ_per_m3_K": 1.35, "heat_carriers": {"median_free_path_nm": 19, "median_speed_km_per_s": 2.3, "median_lifetime_ps": 7.8, "percent_of_heat_capacity_that_carries_half_the_heat": 0.82}, "frequency_below_which_heat_is_carried_cm-1": {"50%": 37, "90%": 220}, "percent_of_heat_by_frequency_cm-1": {"0 to 50": 60, "50 to 100": 15, "100 to 150": 8, "150 to 200": 5, "200 to 250": 3, "250 to 300": 0, "300 to 350": 2, "350 to 400": 5, "over 400": 1}, "percent_of_heat_by_branch": {"1": 20, "2": 17, "3": 25, "4": 2, "5": 4, "6": 2, "7 to 21": 30}, "modes_that_carry_the_most_heat": [{"branch": 3, "at": "q = (0, 0, 1/5)", "equivalent_wavevectors": 2, "frequency_cm-1": 16, "speed_km_per_s": 4.0, "lifetime_ps": 130, "percent_of_heat": 4.4}, {"branch": 3, "at": "q = (1/15, 0, 1/5)", "equivalent_wavevectors": 8, "frequency_cm-1": 24, "speed_km_per_s": 3.9, "lifetime_ps": 34, "percent_of_heat": 4.3}, {"branch": 1, "at": "q = (1/15, 0, 0)", "equivalent_wavevectors": 4, "frequency_cm-1": 11, "speed_km_per_s": 2.4, "lifetime_ps": 140, "percent_of_heat": 4.0}, {"branch": 3, "at": "q = (1/15, 0, 0)", "equivalent_wavevectors": 4, "frequency_cm-1": 19, "speed_km_per_s": 4.0, "lifetime_ps": 42, "percent_of_heat": 3.6}, {"branch": 1, "at": "q = (1/15, 0, 1/5)", "equivalent_wavevectors": 8, "frequency_cm-1": 15, "speed_km_per_s": 2.4, "lifetime_ps": 44, "percent_of_heat": 2.0}, {"branch": 1, "at": "q = (1/15, 1/15, 0)", "equivalent_wavevectors": 4, "frequency_cm-1": 15, "speed_km_per_s": 2.3, "lifetime_ps": 76, "percent_of_heat": 1.8}, {"branch": 1, "at": "q = (0, 0, 1/5)", "equivalent_wavevectors": 2, "frequency_cm-1": 9, "speed_km_per_s": 2.3, "lifetime_ps": 160, "percent_of_heat": 1.8}, {"branch": 2, "at": "q = (0, 0, 1/5)", "equivalent_wavevectors": 2, "frequency_cm-1": 9, "speed_km_per_s": 2.3, "lifetime_ps": 160, "percent_of_heat": 1.8}], "heat_capacity_weighted_anharmonic_linewidth_percent_of_frequency": 4.4, "that_linewidth_without_four_phonon_scattering_percent": 2.5, "cubic_forces_at_classical_thermal_displacements_percent_of_harmonic": 17, "four_phonon_percent_of_heat_carrying_phonons_scattering": 21, "tunnelling_percent_of_conductivity": 10}, "structure": {"cell": {"a": 4.863, "c": 17.161}, "sites": [["Sr", "2a", 0, 0, 0], ["Sr", "2a", 0, 0, 0.3554], ["Sr", "4b", 0, 0.5, 0.1578], ["Bi", "2a", 0, 0, 0.8043], ["P", "2a", 0, 0, 0.5336], ["O", "2a", 0, 0, 0.142]], "relaxed_in": "r²SCAN+rVV10", "starting_structure": "a calculated one from the Alexandria database"}, "ground_state": {"method": "r²SCAN+rVV10", "program": "dft", "energy_above_hull_meV_per_atom": 3, "magnetic_order": "none"}, "notes_on_the_results": {"notes": ["The conductivity would be 31% higher without four-phonon scattering, and 1% lower in the relaxation-time approximation.", "Our own correction for the longest sound waves, which phono3py's mesh samples poorly, gives 11% of the conductivity.", "The grains' walls are taken to scatter every phonon. The conductivity in grains includes 0.15 W/(m K) of tunnelling, which was calculated again with the walls' scattering added to the modes' widths. The values by axis within one grain include tunnelling.", "Tunnelling isn't calculated again for the mean values without four-phonon scattering and with one isotope of each element, but is held at 0.15 W/(m K).", "By the fitted force constants, the lowest optical mode at Γ is 59 cm⁻¹, moving the atoms mostly perpendicular to c, with 70% of its kinetic energy on Sr (68% on Sr1) and 29% on Bi; and the lowest mode of the waves that double the cell, at q = (1/2, 1/2, 0), is 29 cm⁻¹, with 98% of its kinetic energy on Sr (64% on Sr1 and 24% on Sr3). Under 40 cm⁻¹ the fit can be off by tens of cm⁻¹, and can hide a weak instability. A mode can be low because its atoms are heavy, so these shares needn't show which atom is held most loosely.", "At 300 K its phonons are strongly damped. Heat then also shifts their frequencies, which is left out, and can change the value by a third or more.", "A separate calculation of its harmonic spectrum, by frozen waves, found no imaginary mode at its own wavevectors."]}, "run_times": {"this_property": ["Drawing of randomly displaced supercells: 1 s on 4 vCPUs (AMD EPYC).", "r²SCAN+rVV10 single point, 120 runs: from 7 s (28 atoms, 8 k-points) to 26 s (35 atoms, 3×3×3 k-mesh) on 16 vCPUs (AMD EPYC), summing to 20 min.", "r²SCAN+rVV10 single point, 32 runs (21 atoms, 12 k-points): 15 to 29 s each on 4 vCPUs (AMD EPYC), summing to 10 min.", "r²SCAN DFPT permittivity and Born charges with their ground state (7 atoms, 147 k-points, 1,176-point k-mesh for the density and further k-points of its own for the field's response): 52 s on 16 vCPUs (AMD EPYC).", "phono3py and FourPhonon, phonon Boltzmann transport with three-phonon scattering and randomly sampled four-phonon processes, after a fit of force constants to given forces (7 atoms, 2,250 three-phonon q-points): 3.5 min on 16 vCPUs (AMD EPYC).", "Together these used 7.3 vCPU-hours."]}}